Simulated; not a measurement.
{"formula": "CaCuMnSe3", "space_group": "P2_1/m", "property": "plasma frequency and Fermi velocity", "method": {"name": "r²SCAN", "program": "The DFT code and BoltzTraP2 26.3.1", "known_error": "In our tests on 28 metals, its plasma frequencies missed the measured ones by 13% in the median and were mostly too high, most of all in the magnets Fe and FeSn, at 1.7 and 2.6 times the measured."}, "notes": ["BoltzTraP2 interpolated the bands from 584 irreducible k-points. The sums over the Fermi surface are at 300 K, without spin–orbit coupling. The plasma frequency is Drude's, unscreened. All electrons are taken to have one mean free path λ, which isn't calculated. Correlations that make electrons heavier are left out.", "These are the figures of the magnetic order that is given, and can change much with that order.", "The remaining notes are on the crystal's structure and ground state.", "Without a U, r²SCAN can turn an insulating sulfide or selenide with moments into a metal, as r²SCAN did GaV₄S₈ in our tests, though most such metals had no gap in HSE06 either.", "r²SCAN can give a metal moments that are too large, or that the real one lacks, and can choose the wrong order."], "structure": {"cell": {"a": 7.873, "b": 3.892, "c": 8.577, "beta": 103.82}, "sites": [["Ca", "2e", 0.1907, 0.25, 0.2379], ["Cu", "2e", 0.0789, 0.25, 0.582], ["Mn", "2e", 0.672, 0.25, 0.1563], ["Se", "2e", 0.1034, 0.25, 0.8697], ["Se", "2e", 0.5632, 0.25, 0.8487], ["Se", "2e", 0.7532, 0.25, 0.4693]], "relaxed_in": "r²SCAN", "starting_structure": "a calculated one from the Alexandria database"}, "values": {"plasma_frequency_eV": 1.67, "rms_fermi_velocity_1e5_m_per_s": 2.12, "resistivity_times_mean_free_path_1e-16_ohm_m2": 40.3, "lowest_plasma_frequency_eV": 1.15, "highest_plasma_frequency_eV": 1.93, "resistivity_times_mean_free_path_along_best_axis_1e-16_ohm_m2": 31.5, "resistivity_times_mean_free_path_along_worst_axis_1e-16_ohm_m2": 77.1, "spin_polarisation_of_current_percent": 74}, "ground_state": {"method": "r²SCAN", "program": "dft", "energy_above_hull_meV_per_atom": 85, "magnetic_order": "ferromagnetic"}, "notes_on_the_results": {"notes": ["The plasma frequency is 1.93 eV along b, 1.82 at 6° from c and 1.15 at 6° from the normal to the bc plane, with a root mean square of 1.67.", "The resistivity times λ is 31.5 × 10⁻¹⁶ Ω m² at 6° from c, 33.7 along b and 77.1 at 6° from the normal to the bc plane, with a harmonic mean of 40.3.", "The mean plasma frequency is 1.56 eV for the majority spin and 0.60 eV for the minority spin, which add in squares. In these sums the two spins have 0.44 and 0.06 states per eV and atom, with root-mean-square velocities of 2.12 and 2.12 × 10⁵ m/s. With one relaxation time, the current's spin polarisation is 74%, in favour of the majority spin."]}, "run_times": {"this_property": ["r²SCAN single point with band energies, 6 runs (12 atoms, 396 k-points, spin-polarised): from 39 s (bands at 292 k-points) to 59 s (bands at 320 k-points) on 16 vCPUs (AMD EPYC), summing to 5.1 min.", "BoltzTraP2, band interpolation and Boltzmann transport, 3 runs (12 atoms, 10 bands): from 4 s (231 irreducible k-points) to 7 s (584 irreducible k-points) on 4 vCPUs (Intel Xeon), summing to 17 s.", "Together these used 83 vCPU-minutes."]}}